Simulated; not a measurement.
{"formula": "La3SnO2", "space_group": "I4/mmm", "property": "phonon-limited electrical resistivity", "method": {"name": "An attempt at harmonic phonons and their coupling to the electrons by linear response in r²SCAN, without spin–orbit coupling", "program": "dft", "known_error": "In our tests, several metals that have been made had an imaginary phonon in PBEsol, and of the 48 that didn't, three had one in r²SCAN."}, "values": {"resistivity_300K_microohm_cm": null}, "structure": {"cell": {"a": 4.827, "c": 12.23}, "sites": [["La", "2a", 0, 0, 0], ["La", "4d", 0, 0.5, 0.25], ["Sn", "2b", 0, 0, 0.5], ["O", "4e", 0, 0, 0.1968]], "relaxed_in": "r²SCAN", "starting_structure": "a calculated one from the Alexandria database"}, "ground_state": {"method": "r²SCAN", "program": "dft", "energy_above_hull_meV_per_atom": 16, "magnetic_order": "none"}, "notes_on_the_results": {"notes": ["No value is given. In r²SCAN it has an imaginary harmonic phonon, of 2.2i meV at q = (0.2, 0.2, 0) in the reciprocal axes of the cell that is given. The crystal may distort, or be held by its atoms' own motion, or the functional may be wrong. A mode this small can also come from too few k-points. In that phonon, La has 64% of the atoms' mean square displacement, O 24% and Sn 12%. That displacement is 77% in the plane of a and b and 23% along c. Of the mean square motion between La and its nearest neighbours (O), 2% is along the bonds and the rest across them. There were 4 runs, in which the phonons' mesh, the k-points and the Fermi surface's mesh stood for supercells of the following widths. At 12, 36 and 95 Å, some phonons came out imaginary between the calculated wavevectors. At 14, 41 and 109 Å, the same happened. At 18, 37 and 110 Å, the same happened. At 24, 48 and 145 Å, a calculated phonon was imaginary, at 2.2i meV."]}, "run_times": {"this_property": ["r²SCAN single point, 2 runs (6 atoms): 4 s (75 k-points) and 5 s (600 k-points) on 4 vCPUs (AMD EPYC).", "r²SCAN relaxation (6 atoms, 256 k-points, 2 steps): 7 s on 4 vCPUs (Intel Xeon 6975P-C).", "r²SCAN DFPT electron–phonon coupling with its ground state, Boltzmann resistivity and Eliashberg equations, completed despite an imaginary phonon (6 atoms, 243 k-points, 9-point q-mesh, 4,608-point fine k- and q-mesh): 22 min on 16 vCPUs (AMD EPYC).", "r²SCAN DFPT electron–phonon coupling with its ground state, Boltzmann resistivity and Eliashberg equations, completed despite an imaginary phonon, 3 runs (6 atoms): from 11 min (256 k-points, 32-point q-mesh, 6,912-point fine k- and q-mesh) to 2.3 h (600 k-points, 75-point q-mesh, 16,200-point fine k- and q-mesh) on 60 vCPUs (AMD EPYC), summing to 2.7 h.", "Together these used 166 vCPU-hours."]}}